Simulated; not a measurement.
{"formula": "AgNi3(HPO4)2(PO4)", "space_group": "C2/c", "property": "band gap", "method": {"name": "HSE06, without phonons or spin–orbit coupling", "program": "dft", "known_error": "In our tests on 44 magnetic insulators of 3d metals, HSE06 missed the measured gap, mostly an edge of absorption, by 0.7 eV on average, and was usually too wide."}, "notes": ["The least direct gap is taken within one spin.", "HSE06's band edges were sought on its k-mesh, at points where the ground state's bands lie at or near their edges, and where its own levels pointed to a narrower gap. So a place that symmetry doesn't fix is usually taken from those bands, and is only rough.", "Excitations within a partly filled d shell can absorb light far below this gap.", "Coordinates of k are in the reciprocal axes of the conventional cell.", "The remaining notes are on the crystal's structure and ground state.", "r²SCAN+U can choose the wrong magnetic order, or give one to a crystal that really has none."], "caution": "The crystal's structure or ground state is in some doubt; see the notes after the results.", "structure": {"cell": {"a": 11.81, "b": 12.11, "c": 6.454, "beta": 113.85}, "sites": [["Ag", "4e", 0, 0.041, 0.25], ["Ni", "4e", 0, 0.7256, 0.25], ["Ni", "8f", 0.2121, 0.1631, 0.6225], ["H", "8f", 0.1144, 0.4898, 0.8093], ["P", "4e", 0, 0.318, 0.25], ["P", "8f", 0.2212, 0.1127, 0.1129], ["O", "8f", 0.0354, 0.2433, 0.4637], ["O", "8f", 0.1083, 0.3931, 0.266], ["O", "8f", 0.1374, 0.4059, 0.8435], ["O", "8f", 0.1572, 0.173, 0.8864], ["O", "8f", 0.1623, 0.0004, 0.6042], ["O", "8f", 0.2179, 0.181, 0.3089]], "relaxed_in": "r²SCAN+U (U = 2.4 eV on Ni)", "starting_structure": "a measured one from the Crystallography Open Database"}, "values": {"band_gap_eV": 4.71, "gap_type": "between opposite spins", "valence_top_at": "zone-boundary point k = (0.5, 0.5, 0)", "conduction_bottom_at": "near k = (0.36, 0.03, −0.23)", "least_direct_gap_eV": 4.76, "least_direct_gap_at": "near k = (0.4, 0.12, −0.07)", "sizes_of_the_largest_moments_within_atomic_spheres_μB": {"Ni": 1.76}}, "ground_state": {"method": "r²SCAN+U", "program": "dft", "energy_above_hull_meV_per_atom": 0, "band_gap_eV": 3.25, "magnetic_order": "ferrimagnetic", "kind_of_order_is_decided_in_this_method": false}, "notes_on_the_results": {"notes": ["The valence top is in the majority spin, and the conduction bottom in the other.", "The remaining notes are on the crystal's structure and ground state.", "The magnetic order is undecided, since the lowest states are too close to rank with confidence.", "The gap depends on the order: in r²SCAN+U and on the same k-points, another state, with opposed spins and no net moment, has a gap that is 0.06 eV wider."]}, "run_times": {"this_property": ["HSE06 single point with band energies (42 atoms, 12 k-points, bands at 6 k-points, spin-polarised): 94 s on 16 vCPUs (AMD EPYC)."]}}